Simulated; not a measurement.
{"formula": "Ag2ZnAlS4", "space_group": "I-4", "property": "orbital make-up of the electronic states", "method": {"name": "r²SCAN, with Löwdin's projections of the states", "program": "our DFT code", "known_error": "In our tests on 61 crystals, our DFT code and VASP agreed within 0.05 eV on a centre and 1 point on a share nine times in ten, but another choice of orbitals often changes a share by 10 to 60% of itself, and typically moves a centre by 0.1 eV, or by 0.3 for an early metal's d and 0.7 for a metal's p."}, "notes": ["Our DFT code projects the states on free atoms' orbitals, made orthogonal by Löwdin's method, and our own script averages over energy, so counts and shares are approximate.", "A shell's centre is the mean energy of the middle 80% of its filled states, over all its element's atoms, and its marks are the means around their 10% and 90% points. Its count includes its share of the bonds, so a formally empty shell has one too.", "In our tests against measurement (in arXiv:1505.05245 and arXiv:2007.11150), r²SCAN put the d states of Zn and Cd 1.6 to 3.2 eV too high.", "Energies are from the Fermi level, and states are counted down to −12 eV, or −17 for Zn 3d, Al 3p and S 3p. A shell may have gaps between its marks, so its centre is a mean and needn't be a level. Weight in a distant band can pull a mark far out, and the centre too.", "Densities of states are of both spins, and are converged to about 5%, except beside narrow peaks and in dips. Those at the Fermi level are averaged over about 0.1 eV, so beside a steep edge they take in its tail.", "The rest of the states lies in shells that aren't named, such as most elements' outer s, or in no orbital, as between the atoms. Most metals' empty p shells aren't projected on, so their neighbours' counts and shares take in part of that weight."], "structure": {"cell": {"a": 5.698, "c": 10.436}, "sites": [["Ag", "2a", 0, 0, 0], ["Ag", "2c", 0, 0.5, 0.25], ["Zn", "2b", 0, 0, 0.5], ["Al", "2d", 0, 0.5, 0.75], ["S", "8g", 0.2165, 0.2556, 0.6275]], "relaxed_in": "r²SCAN", "starting_structure": "a calculated one from the Alexandria database"}, "values": {"filled_shells": {"Ag 4d": {"electrons_per_atom": 9.7, "centre_eV": -3.16, "lower_mark_eV": -4.4, "upper_mark_eV": -1.1}, "Zn 3d": {"electrons_per_atom": 10.0, "centre_eV": -6.35, "lower_mark_eV": -6.5, "upper_mark_eV": -5.4}, "Al 3p": {"electrons_per_atom": 1.6, "centre_eV": null, "lower_mark_eV": null, "upper_mark_eV": -1.6}, "S 3p": {"electrons_per_atom": 4.9, "centre_eV": -2.77, "lower_mark_eV": -5.3, "upper_mark_eV": -0.5}}, "states_at_the_fermi_level_per_eV_per_atom": 0.79, "mean_states_per_eV_per_atom_in_ranges_from_the_fermi_level": {"−1.5 to 0 eV": 0.8, "−0.3 to 0 eV": 0.81, "0 to 0.3 eV": 0.41, "0 to 1.5 eV": 0.083}, "shares_at_the_fermi_level_percent": {"S 3p": 70, "Ag 4d": 25, "Zn 3d": 1, "Al 3p": 1, "the rest": 3}, "states_at_the_fermi_level_per_eV_per_atom_of_its_element": {"Ag 4d": 0.79, "Zn 3d": 0.067, "Al 3p": 0.052, "S 3p": 1.1}}, "ground_state": {"method": "r²SCAN", "program": "our DFT code", "energy_above_hull_meV_per_atom": 76, "magnetic_order": "none"}, "notes_on_the_results": {"notes": ["Part of Al 3p lies far down, among the s bands, which pull its lower mark down to −12.8 eV, and can pull its centre too, which comes out at −6.82 eV, so neither is given as a value.", "Within 1.5 eV of the Fermi level the density of states, per eV and atom and averaged over about 0.1 eV, is highest (0.93) at −1.00 eV. Within 1.5 eV of the Fermi level it is lowest (0.000) at the upper end of that range."]}, "run_times": {"this_property": ["Our DFT code, r²SCAN single point with density of states (8 atoms, 7×7×7 k-mesh, 13×13×13 k-mesh for the density of states): 23 s on 16 vCPUs (AMD EPYC)."]}}